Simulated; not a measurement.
{"material": "amorphous SiO₂/largely crystalline HfO₂ with an oxide layer of 50% Ag and 50% V", "family": "dipole layers between amorphous silica and largely crystalline hafnia", "design": {"dopant": "Ag", "codopant": "V", "share": 50}, "added_cations_1e14_per_cm2": {"Ag": 3.63, "V": 3.63}, "method": "Learned potentials made this structure. NEP89 quenched the two films, and PET-MAD relaxed them, and then, with every mass set to 25 u, melted the middle of the stack at 5000 K, held it at 3200 K for 4.5 ps, cooled it to 1400 K in 9 ps and then to 100 K, and relaxed it. r²SCAN at 500 eV (PAW, Γ point, dipole correction) then relaxed it for up to 12 steps, towards 0.12 eV/Å. Atoms tagged 0 stayed where the potentials put them, and those tagged 2 moved as one body. The undoped stacks' and crystalline oxides' values were calculated beforehand in the DFT code, with the same PAW files. A threshold shift is the vacuum step of a blank, which is the same stack with a layer of HfO₂, less this stack's.", "check_against_measurements": "This method missed its check: for six elements, differences between mean shifts were 0.32 V off, where 0.25 was allowed and predicting no change gives 0.44. That supports a large change's direction, and not its size. The other quantities are unchecked. No measured shift was compared for Ag. No measured shift was compared for V.", "limits": "There is no silicon channel, gate metal or fixed charge, and the layer was put at the interface by hand. The potentials have no explicit long-range electrostatics. PET-MAD's energies favour large dipoles more than r²SCAN's do, so it probably exaggerates differences between layers. The slab's free faces can set its gap. The melt's height is fixed by an assumed volume for each oxide, which the added thickness mostly repeats.", "note": "This is one small glass. Its step scatters from glass to glass by 0.6 to 1.2 V, depending on the layer, so only the mean of many is a prediction. A state's shares are as the DFT code divides it among the atoms, and another division would give other shares.", "zero_of_the_shifts": "The blank only adds HfO₂ to HfO₂, which should shift nothing, yet its vacuum step lies 0.26 ± 0.05 V from that of the stack with no layer, for an unknown cause. So the zero of these shifts is unsure by about that much, and those from the blank were mostly more negative than the measured ones.", "threshold_shift_of_all_cells_V": {"mean": -0.588, "standard_error": 0.077, "cells": 123, "mean_from_the_stack_with_no_layer": -0.32}, "r2SCAN": {"vacuum_step_hafnia_less_silica_eV": -1.993, "slab_gap_eV": 0.941, "highest_filled_state_shares": {"O": 0.39, "Si": 0.02, "Hf": 0.01, "Ag": 0.56, "V": 0.03}, "lowest_empty_state_shares": {"O": 0.21, "Si": 0.0, "Hf": 0.02, "Ag": 0.0, "V": 0.76}, "threshold_shift_V": 1.245, "largest_force_left_eV_per_angstrom": 0.171, "dopants": {"Ag": {"effective_coordination_number": 3.45, "oxygen_bond_angstrom": 2.308, "share_of_its_oxygens_on_Si": 0.5, "share_of_its_oxygens_on_Hf": 0.33}, "V": {"effective_coordination_number": 3.81, "oxygen_bond_angstrom": 1.727, "share_of_its_oxygens_on_Si": 0.07, "share_of_its_oxygens_on_Hf": 0.6}}, "Si_O_Si_bridges": 46, "oxygens_on_one_Si": 4, "O_O_bonds": 0}, "structure_from_the_learned_potentials": {"cell_angstrom": [10.5, 10.5, 29.0], "elements": "O Si Si O Si Si O O O O O O O O Si Si O Si O O Si O Si O O O O O O O O O Si Si Si Si O Si O O O O O O O O O Si Si Si O O Si O Si Si Si O O Si O Si O O O O O O O O Si O O O O Hf O Hf Hf O O Hf O O Hf O O O O O O O O O Hf O O O O Hf Hf O Hf Hf Hf O O Hf O Hf O O Hf Hf Hf O Hf O Hf Hf O Hf O O O O O O O O O O O O Hf O O Hf O O Hf Hf O O O Ag V O Ag Ag O V O V O V O O O O O Ag O O", "tags": "00111101010010011110101010000111100000111001111110000100010111100000100121211221211121122222111212121221122221222221121211111112212111122221121211111111111111111111", "positions_angstrom": [[3.792, 8.636, 7.598], [7.759, 6.128, 5.865], [9.632, 1.038, 9.272], [5.566, 8.916, 12.54], [10.497, 8.726, 8.865], [2.019, 9.628, 11.05], [2.529, 9.743, 5.669], [4.013, 5.177, 9.756], [0.84, 8.974, 7.472], [9.711, 7.32, 8.942], [9.82, 1.981, 8.001], [0.315, 0.647, 5.981], [0.924, 8.82, 10.189], [5.934, 2.507, 5.575], [5.158, 8.145, 8.34], [7.491, 0.364, 11.134], [8.22, 3.579, 11.828], [3.188, 1.143, 9.047], [3.566, 1.994, 13.016], [5.305, 6.587, 7.957], [0.515, 1.525, 11.868], [7.894, 6.068, 7.476], [4.732, 5.266, 11.198], [7.062, 10.428, 5.529], [6.498, 3.036, 9.672], [6.581, 5.103, 5.417], [7.075, 1.338, 7.727], [5.059, 8.904, 5.292], [7.426, 7.683, 5.456], [5.016, 8.284, 9.946], [3.019, 8.637, 11.807], [6.13, 0.453, 10.192], [7.447, 4.098, 10.499], [0.003, 4.905, 6.004], [1.467, 10.311, 6.754], [2.9, 5.617, 5.798], [6.392, 8.9, 7.597], [5.436, 4.038, 5.882], [3.884, 4.165, 12.009], [4.494, 6.628, 11.965], [8.385, 1.39, 10.196], [0.161, 3.307, 5.851], [8.515, 2.015, 5.678], [6.326, 5.13, 11.054], [1.343, 0.135, 12.178], [0.364, 1.378, 10.261], [3.153, 2.378, 10.16], [8.231, 2.443, 12.993], [6.107, 1.587, 9.002], [7.073, 1.446, 6.109], [10.377, 5.223, 7.603], [4.625, 1.343, 8.306], [3.629, 8.592, 5.962], [8.586, 4.891, 9.629], [6.535, 8.962, 5.958], [9.963, 1.967, 6.381], [4.356, 5.309, 8.222], [1.419, 2.869, 12.053], [9.2, 5.596, 5.283], [3.002, 2.867, 11.706], [3.021, 10.388, 10.032], [4.57, 8.177, 11.533], [9.496, 9.994, 8.841], [1.372, 5.433, 5.33], [4.016, 4.548, 5.211], [2.956, 5.472, 7.424], [5.168, 4.098, 7.498], [2.117, 0.875, 7.828], [9.742, 1.691, 12.87], [3.246, 7.139, 5.391], [9.157, 5.873, 8.456], [8.242, 9.537, 11.489], [4.318, 7.408, 23.789], [2.611, 6.877, 17.588], [0.82, 10.223, 23.744], [6.235, 0.122, 19.783], [4.477, 9.247, 20.091], [0.82, 3.603, 22.254], [4.32, 8.854, 22.267], [0.786, 5.658, 15.914], [6.072, 5.018, 21.772], [2.533, 5.08, 19.628], [9.47, 7.162, 17.431], [3.973, 9.06, 16.501], [4.319, 3.602, 22.256], [9.191, 4.058, 17.847], [1.117, 9.242, 16.531], [6.072, 10.268, 21.782], [0.819, 4.968, 23.729], [7.817, 10.222, 23.743], [7.822, 4.969, 23.729], [2.57, 5.017, 21.773], [7.74, 3.92, 20.189], [9.045, 1.669, 16.488], [2.78, 0.35, 19.68], [7.817, 2.164, 23.785], [6.126, 4.178, 17.86], [7.817, 7.409, 23.787], [4.318, 2.596, 15.843], [6.068, 6.264, 23.359], [7.827, 7.933, 18.506], [4.317, 2.162, 23.787], [0.82, 8.856, 22.269], [7.897, 3.342, 16.501], [7.791, 0.268, 17.018], [2.57, 2.488, 21.972], [9.57, 7.742, 21.977], [7.819, 8.856, 22.268], [9.568, 10.268, 21.787], [6.174, 5.228, 19.594], [6.068, 7.741, 21.976], [2.569, 10.269, 21.784], [9.568, 6.263, 23.359], [9.568, 1.021, 23.368], [2.569, 6.264, 23.359], [0.417, 8.893, 20.06], [9.563, 4.821, 19.584], [0.819, 2.165, 23.784], [9.704, 0.114, 19.765], [6.069, 1.017, 23.366], [0.937, 1.035, 19.675], [0.754, 8.012, 18.302], [2.949, 1.012, 17.671], [4.358, 3.892, 19.946], [0.876, 3.876, 20.155], [6.08, 6.932, 18.207], [7.941, 1.04, 19.317], [9.568, 2.489, 21.973], [4.323, 10.22, 23.741], [2.507, 9.194, 18.582], [4.32, 4.968, 23.729], [9.526, 7.408, 14.658], [4.097, 6.452, 19.712], [6.422, 1.799, 17.135], [4.351, 8.001, 18.448], [9.57, 5.017, 21.771], [6.067, 2.489, 21.973], [7.818, 3.604, 22.254], [2.57, 7.743, 21.977], [2.455, 0.556, 15.142], [4.69, 2.767, 17.896], [2.569, 1.019, 23.367], [7.793, 9.062, 20.201], [0.819, 7.409, 23.788], [7.176, 1.289, 12.487], [5.508, 8.923, 14.817], [9.6, 6.306, 15.822], [7.594, 9.492, 15.602], [10.186, 0.166, 15.025], [8.188, 9.155, 13.561], [7.886, 2.929, 14.465], [2.613, 10.099, 16.624], [0.758, 6.219, 19.256], [2.448, 5.463, 16.479], [2.951, 4.205, 17.736], [3.086, 2.203, 14.767], [8.292, 5.262, 15.663], [8.068, 6.332, 19.648], [9.269, 9.572, 18.064], [3.554, 5.675, 15.382], [6.31, 9.492, 18.123], [4.88, 0.375, 12.819], [1.954, 3.306, 14.995], [4.64, 1.347, 19.467]]}, "structure_after_r2SCAN": {"cell_angstrom": [10.5, 10.5, 29.0], "elements": "O Si Si O Si Si O O O O O O O O Si Si O Si O O Si O Si O O O O O O O O O Si Si Si Si O Si O O O O O O O O O Si Si Si O O Si O Si Si Si O O Si O Si O O O O O O O O Si O O O O Hf O Hf Hf O O Hf O O Hf O O O O O O O O O Hf O O O O Hf Hf O Hf Hf Hf O O Hf O Hf O O Hf Hf Hf O Hf O Hf Hf O Hf O O O O O O O O O O O O Hf O O Hf O O Hf Hf O O O Ag V O Ag Ag O V O V O V O O O O O Ag O O", "tags": "00111101010010011110101010000111100000111001111110000100010111100000100121211221211121122222111212121221122221222221121211111112212111122221121211111111111111111111", "positions_angstrom": [[3.792, 8.636, 7.598], [7.759, 6.128, 5.865], [9.704, 1.036, 9.268], [5.708, 8.682, 12.446], [10.527, 8.703, 8.869], [2.067, 9.584, 11.04], [2.529, 9.743, 5.669], [4.008, 5.107, 9.748], [0.84, 8.974, 7.472], [9.714, 7.315, 8.952], [9.82, 1.981, 8.001], [0.315, 0.647, 5.981], [0.983, 8.759, 10.183], [5.934, 2.507, 5.575], [5.158, 8.145, 8.34], [7.573, 0.219, 11.017], [8.158, 3.511, 11.801], [3.191, 1.129, 9.03], [3.766, 1.757, 12.834], [5.305, 6.587, 7.957], [0.595, 1.504, 11.833], [7.894, 6.068, 7.476], [4.74, 5.2, 11.179], [7.062, 10.428, 5.529], [6.483, 2.994, 9.691], [6.581, 5.103, 5.417], [7.075, 1.338, 7.727], [5.059, 8.904, 5.292], [7.426, 7.683, 5.456], [4.978, 8.243, 9.936], [3.079, 8.656, 11.856], [6.196, 0.366, 10.115], [7.436, 4.084, 10.473], [0.003, 4.905, 6.004], [1.467, 10.311, 6.754], [2.9, 5.617, 5.798], [6.392, 8.9, 7.597], [5.436, 4.038, 5.882], [4.016, 4.037, 12.02], [4.373, 6.539, 11.933], [8.454, 1.348, 10.196], [0.161, 3.307, 5.851], [8.515, 2.015, 5.678], [6.337, 5.152, 11.01], [1.333, 0.063, 12.172], [0.463, 1.396, 10.225], [3.159, 2.37, 10.118], [8.268, 2.295, 12.863], [6.108, 1.559, 8.991], [7.073, 1.446, 6.109], [10.377, 5.223, 7.603], [4.625, 1.343, 8.306], [3.629, 8.592, 5.962], [8.588, 4.871, 9.619], [6.535, 8.962, 5.958], [9.963, 1.967, 6.381], [4.356, 5.309, 8.222], [1.564, 2.774, 12.135], [9.2, 5.596, 5.283], [3.121, 2.763, 11.683], [3.038, 10.381, 10.032], [4.575, 8.077, 11.514], [9.564, 9.997, 8.847], [1.372, 5.433, 5.33], [4.016, 4.548, 5.211], [2.956, 5.472, 7.424], [5.168, 4.098, 7.498], [2.117, 0.875, 7.828], [9.799, 1.672, 12.758], [3.246, 7.139, 5.391], [9.157, 5.873, 8.456], [8.319, 9.366, 11.262], [5.078, 6.773, 23.342], [3.358, 6.121, 17.34], [1.58, 9.587, 23.297], [6.952, -0.483, 19.34], [5.2, 8.593, 19.668], [1.58, 2.968, 21.807], [5.08, 8.219, 21.82], [1.597, 5.373, 15.441], [6.832, 4.382, 21.325], [3.281, 4.529, 19.166], [10.241, 6.64, 16.956], [4.676, 8.42, 16.032], [5.079, 2.967, 21.809], [9.978, 3.444, 17.426], [1.874, 8.574, 16.096], [6.832, 9.632, 21.335], [1.579, 4.333, 23.282], [8.577, 9.587, 23.296], [8.582, 4.334, 23.282], [3.33, 4.381, 21.326], [8.491, 3.31, 19.753], [9.561, 1.137, 15.896], [3.494, -0.309, 19.265], [8.577, 1.529, 23.338], [6.836, 3.556, 17.46], [8.577, 6.774, 23.34], [4.959, 2.003, 15.469], [6.829, 5.629, 22.912], [8.558, 7.352, 17.996], [5.078, 1.527, 23.34], [1.58, 8.221, 21.822], [8.488, 2.847, 16.233], [8.486, -0.307, 16.626], [3.33, 1.853, 21.524], [10.33, 7.106, 21.53], [8.579, 8.22, 21.82], [10.328, 9.633, 21.34], [6.933, 4.648, 19.161], [6.829, 7.106, 21.529], [3.329, 9.634, 21.337], [10.329, 5.628, 22.912], [10.328, 0.386, 22.921], [3.329, 5.629, 22.912], [1.199, 8.266, 19.589], [10.324, 4.202, 19.157], [1.579, 1.529, 23.336], [10.441, -0.524, 19.323], [6.829, 0.382, 22.918], [1.666, 0.407, 19.231], [1.55, 7.324, 17.85], [3.774, 0.381, 17.304], [5.12, 3.259, 19.535], [1.655, 3.272, 19.716], [6.827, 6.303, 17.718], [8.68, 0.427, 18.917], [10.328, 1.854, 21.526], [5.083, 9.585, 23.294], [3.266, 8.561, 18.102], [5.08, 4.333, 23.282], [10.147, 6.913, 14.137], [4.959, 5.816, 19.351], [7.015, 1.098, 16.942], [5.105, 7.334, 18.032], [10.33, 4.381, 21.324], [6.828, 1.854, 21.525], [8.578, 2.968, 21.807], [3.33, 7.107, 21.53], [2.993, 0.11, 14.878], [5.357, 2.112, 17.628], [3.329, 0.384, 22.919], [8.549, 8.434, 19.739], [1.579, 6.773, 23.341], [7.284, 1.069, 12.41], [6.375, 8.358, 14.486], [10.358, 5.84, 15.325], [8.334, 8.713, 15.386], [10.853, -0.417, 14.56], [8.818, 8.627, 13.172], [7.879, 2.681, 14.346], [3.342, 9.444, 16.246], [1.444, 5.6, 18.877], [3.142, 4.708, 16.015], [3.711, 3.56, 17.39], [3.557, 1.77, 14.626], [9.129, 4.708, 15.294], [8.821, 5.728, 19.133], [9.975, 9.046, 17.599], [4.309, 5.048, 15.027], [6.988, 8.856, 17.719], [5.174, 0.16, 12.893], [2.542, 2.981, 15.144], [5.314, 0.718, 19.217]]}, "run_times": ["melt and quench of 2 cells with the learned potential PET-MAD, 64 runs (164 atoms): 2,254 to 5,257 s each on 4 vCPUs (AMD EPYC, Intel Xeon).", "r²SCAN relaxation, 126 runs (164 atoms): 85 to 1,202 s each on 16 vCPUs (AMD EPYC, Intel Xeon).", "HSE06 single point, 4 runs (164 atoms): 884 to 1,703 s each on 16 vCPUs (Intel Xeon)."]}